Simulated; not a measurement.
{"formula": "RbScBr3", "space_group": "P6_3/mmc", "property": "magnetic ground state among collinear orders", "method": {"name": "r²SCAN+rVV10", "program": "dft", "known_error": "On oxides and halides that come out as metals without a U in our tests, it told rightly whether a magnet has a net moment or is an antiferromagnet in 25 of 44, and gave moments to 32 of 38 that have no magnetic order. Its competing phases and elements may have used any of our builds. Put on one zero, their energies agreed within 0.13 meV per atom in nine of ten, but about one magnetic run in fifty ended in another state."}, "notes": ["The moments are spins alone, and a site's is that within a sphere whose radius is about 0.4 of its atom's shortest bond.", "Without a U, r²SCAN+rVV10 can turn an insulating oxide or halide with moments into a metal.", "r²SCAN+rVV10 can give a metal moments that are too large, or that the real one lacks, and can choose the wrong order."], "caution": "Some of these results are doubtful; see the notes after them.", "values": {"magnetic_order": "antiferromagnetic", "kind_of_order_is_decided_in_this_method": true, "net_moment_μB_per_formula_unit": 0.0, "site_moments_μB": {"Sc": [0.33, -0.33]}, "list_of_orders": [{"order": "the ground state's order (spins opposed in all of the Sc–Sc pairs at 3.04 Å and 2/3 at 7.62 Å)", "energy_meV_per_magnetic_atom": -8.3}, {"order": "spins opposed in all of the Sc–Sc pairs at 3.04 Å and none at 7.62 Å", "energy_meV_per_magnetic_atom": -7.8}, {"order": "parallel spins (0.1 μB on Sc)", "energy_meV_per_magnetic_atom": 0}]}, "structure": {"cell": {"a": 7.621, "c": 6.135}, "sites": [["Rb", "2c", "1/3", "2/3", 0.25], ["Sc", "2a", 0, 0, 0], ["Br", "6h", 0.8287, 0.6574, 0.25]], "relaxed_in": "r²SCAN+rVV10", "starting_structure": "a calculated one from the Materials Project"}, "ground_state": {"method": "r²SCAN+rVV10", "program": "dft", "energy_above_hull_meV_per_atom": 9}, "notes_on_the_results": {"notes": ["By their coarse meshes of k-points, the list's energies can be several meV off.", "Spins are opposed in all of the Sc–Sc pairs at 3.07 Å. The spins form alternating (102) layers, 2.8 Å apart.", "This is the lowest state found from seven collinear starts. The list's distances and energies, per Sc, are from rougher runs with fewer k-points, on the structure relaxed from parallel spins. With the two compared states relaxed and with the full k-points, this state lies 4.2 meV per Sc below the state without moments."]}}